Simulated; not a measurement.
{"formula": "CaGaBi2", "space_group": "P4/mmm", "property": "relaxed structure and formation energy", "method": {"name": "r²SCAN+rVV10", "program": "dft"}, "notes": ["A learned potential took the relaxation's first steps, and DFT finished it. No distortion of lower symmetry was looked for, except any that an order of spins or orbitals brings, so the crystal may be unstable against one.", "The values with spin–orbit coupling rest on a further run, with no atom moved. All the others leave it out.", "The hull is built from a list of measured and predicted phases of these elements, in the same method. Most of those were relaxed by a learned potential and then loosely by DFT, which in a few left the potential's cell as it was.", "Without spin–orbit coupling, which lowers free atoms of Tl, Pb, Bi and Po, the cohesive energy is too high.", "The states at the Fermi level are averaged over about 0.1 eV.", "The formation energy is relative to fcc Ca, α-Ga and rhombohedral Bi.", "Our list of phases has no other structure of this formula, so none was compared."], "structure": {"cell": {"a": 4.835, "c": 4.669}, "sites": [["Ca", "1a", 0, 0, 0], ["Ga", "1c", 0.5, 0.5, 0], ["Bi", "2e", 0, 0.5, 0.5]], "relaxed_in": "r²SCAN+rVV10", "before_relaxation": {"source": "a calculated one from the Alexandria database", "space_group": "P4/mmm", "cell": {"a": 4.874, "c": 4.786}, "sites": [["Ca", "1a", 0, 0, 0], ["Ga", "1c", 0.5, 0.5, 0], ["Bi", "2e", 0, 0.5, 0.5]]}}, "values": {"formation_energy_eV_per_atom": -0.391, "energy_above_hull_meV_per_atom": 105, "cohesive_energy_eV_per_atom": 2.98, "band_gap_eV": 0.0, "states_at_fermi_level_per_eV_per_atom": 0.36, "unenhanced_sommerfeld_coefficient_mJ_per_K2_per_mol_of_atoms": 0.84, "density_g_per_cm3": 8.03, "volume_Å3_per_atom": 27.29, "magnetic_order": "none", "formation_energy_with_spin_orbit_eV_per_atom": -0.39, "band_gap_with_spin_orbit_eV": 0.0, "states_at_fermi_level_with_spin_orbit_per_eV_per_atom": 0.34, "dimensions_of_bonding": 3, "is_polar": false, "nearest_neighbours_Å": {"Ca–Bi": 3.36, "Ga–Bi": 3.36}, "neighbours": {"Ca": "8 Bi at 3.36 Å and 4 Ga at 3.42 Å [cuboctahedron]", "Ga": "8 Bi at 3.36 Å and 4 Ca at 3.42 Å", "Bi": "4 Ca at 3.36 Å, 4 Ga at 3.36 Å and 4 Bi at 3.42 Å [cuboctahedron]"}, "lowest_mixture_of_other_formulas": [{"formula": "Ca5Ga2Bi6", "space_group": "Pbam", "share_of_atoms": 0.542, "formation_energy_eV_per_atom": -0.751, "structure_is_by_analogy": true}, {"formula": "Bi", "share_of_atoms": 0.25}, {"formula": "CaGa4", "space_group": "I4/mmm", "share_of_atoms": 0.208, "formation_energy_eV_per_atom": -0.43, "structure_is_from": "the Materials Project"}], "energy_above_that_mixture_meV_per_atom": 105}, "notes_on_the_results": {"notes": ["No moments survive from a start with parallel spins."], "on_the_method": {"known_error": "On compounds with a large volume per atom in our tests, it missed measured formation enthalpies by 0.06 eV per atom and volumes by 1.7% on average. Its competing phases and elements may have used any of our builds. Put on one zero, their energies agreed within 0.13 meV per atom in nine of ten, but about one magnetic run in fifty ended in another state."}}, "run_times": {"relaxation_and_ground_state": ["The learned potential PET-MAD, first guess at the structure, which DFT may not use (4 atoms): 12 s on 4 vCPUs (Intel Xeon).", "r²SCAN+rVV10 single point, 3 runs (4 atoms): from 7 s (288 k-points, light settings) to 10 s (288 k-points, spin-polarised, light settings) on 4 vCPUs (AMD EPYC), summing to 25 s.", "r²SCAN+rVV10 relaxation (4 atoms, 320 k-points, 6 steps): 17 s on 4 vCPUs (AMD EPYC).", "r²SCAN+rVV10 relaxation (4 atoms, 1,936 k-points, 5 steps): 13 s on 16 vCPUs (AMD EPYC).", "r²SCAN+rVV10 single point with band energies (4 atoms, 384 k-points, bands at 193 k-points): 12 s on 4 vCPUs (AMD EPYC).", "r²SCAN+rVV10 single point with density of states (4 atoms, 1,372 k-points): 19 s on 4 vCPUs (AMD EPYC).", "r²SCAN+rVV10+SOC single point with density of states (4 atoms, 1,372 k-points): 17 s on 16 vCPUs (AMD EPYC).", "Together these used 14 vCPU-minutes."]}}